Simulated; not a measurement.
{"material": "amorphous BGaO₃ on monolayer MoS₂", "family": "amorphous insulators on monolayer channels", "design": {"channel": "MoS2", "host": "Ga", "guest": "B", "share": 0.5, "nitrogen": 0}, "what": "one periodic stack of amorphous BGaO₃ and monolayer MoS₂, with two interfaces", "formula": "Ga28Mo12B28H8O88S24", "method": "A stack is periodic, with one perfect trigonal prismatic sheet of 12 formula units between the two faces of a film of the insulator. The film was melted and quenched alone by the learned potential PET-MAD, with every mass set to 25 u, and four hydrogens on each face, which extra anions balance (two H₂O in an oxide). Restraints kept it within 21 Å, the anions apart, and each hydrogen on an anion near its face. That potential, with D3's dispersion, laid the sheet on the film and set the stack's height. Then r²SCAN+rVV10 relaxed its atoms for up to about eight steps at Γ, and r²SCAN at one other k-point lined up the sheet and the film's middle by the potentials at their atoms. The insulator's edges are medians over 6 cells of the glass alone, which PET-MAD quenched and r²SCAN relaxed. They are from PBE0 with 1/ε∞ of exact exchange, in one snapshot of PET-MAD's zero-point and 300 K vibrations. The sheet is cut from the 2H crystal, as r²SCAN+rVV10 relaxes that. Its edges are the free sheet's in HSE06, each moved as spin–orbit coupling moves r²SCAN's. The code is our DFT code, but for the crystal, the spin–orbit shifts and the glass's ε∞, which are VASP's.", "check_against_measurements": {"summary": "This method failed its check, against 20 barriers for holes by photoemission on MoS₂ and WS₂ of one or more layers. A change of insulator was 1.31 eV off (root mean square), where 0.5 was allowed and predicting no change gives 1.28. The values were 1.0 eV off, and the worst, one each of TiO₂ and ZnO, 2.5 eV. Three changes of channel on silica were 0.95 eV off, against 0.57. Six conduction edges by internal photoemission were from 0.4 eV too low to 1.4 eV too high. These figures are from before hydrogen was tethered to the anions in the melt. The channel's gap, which the barrier for electrons subtracts, is unchecked, as are the density, the permittivity and the bonds.", "properties": {}}, "caveats": ["The barriers rest on the dipoles of the film's faces, which the potential and the assumed amount of hydrogen set, and the standard errors leave that out. The potential feels no long-range field, and nothing keeps a film unpolarised. So a stack's barriers are for the film's middle, between faces whose own can differ by 2 eV. An insulator that is grown on a sheet may meet it quite differently, and its screening of the sheet's gap isn't included.", "A stack has a gap if r²SCAN gives it over 0.3 eV at its one k-point. The others are averaged in, and the mean is unsound if they are the majority.", "By our own rule, a cell is partly crystallised if its cations' strongest Bragg peak is over half a perfect crystal's. Glassy ones have 0.15 to 0.4 of it, and some lie between.", "The hybrid's gaps of these glasses can miss those of real films by about 2 eV either way. Silica's is 9.9 eV against a measured 8.9 (Afanas'ev and Stesmans, 2000).", "The quick quench leaves defects in some films, such as molecules of water, or silicon with under four anions."], "this_stack": {"electron_barrier_ev": 2.012, "hole_barrier_ev": 2.84, "r2scan_gap_at_one_k_point_ev": 2.138}, "mean_of_all_stacks": {"electron_barrier_ev": 1.226, "hole_barrier_ev": 3.627, "percent_with_a_gap": 100.0}, "partly_crystallised": false, "strongest_bragg_peak_of_the_cations": 0.176, "closest_pair_across_without_hydrogen": {"atoms": "S–O", "angstrom": 2.88}, "hydrogens_on_no_anion": 0, "oxygens_with_two_or_more_hydrogens": 0, "quench_ps": 15.6, "structure_from_learned_potential": {"lattice_angstrom": [[11.0, 0.0, 0.0], [-5.5, 9.526, 0.0], [0.0, 0.0, 27.397]], "sites_fractional": [["Mo", 0.1866, 0.6788, 0.0574], ["S", 0.8521, 0.3462, 0.9993], ["S", 0.8515, 0.3444, 0.1129], ["Mo", 0.3523, 0.0128, 0.0564], ["S", 0.0221, 0.6795, 0.0011], ["S", 0.0187, 0.679, 0.1138], ["Mo", 0.1854, 0.1794, 0.0558], ["S", 0.8526, 0.8449, 0.9995], ["S", 0.8514, 0.8458, 0.1127], ["Mo", 0.3505, 0.5105, 0.0563], ["S", 0.019, 0.1797, 0.999], ["S", 0.0194, 0.1797, 0.1124], ["Mo", 0.518, 0.8458, 0.0561], ["S", 0.1854, 0.513, 0.9999], ["S", 0.1847, 0.5106, 0.1135], ["Mo", 0.5175, 0.3445, 0.0563], ["S", 0.1855, 0.0119, 0.9996], ["S", 0.1857, 0.0136, 0.113], ["Mo", 0.6854, 0.6779, 0.056], ["S", 0.3519, 0.3457, 0.9993], ["S", 0.3509, 0.3448, 0.113], ["Mo", 0.8523, 0.0129, 0.0559], ["S", 0.5179, 0.678, 0.9996], ["S", 0.5182, 0.6779, 0.1123], ["Mo", 0.6845, 0.1793, 0.0559], ["S", 0.3508, 0.845, 0.9999], ["S", 0.3529, 0.8473, 0.1135], ["Mo", 0.8521, 0.5117, 0.0566], ["S", 0.5179, 0.1789, 0.9992], ["S", 0.5187, 0.1792, 0.113], ["Mo", 0.0195, 0.8457, 0.0566], ["S", 0.6846, 0.5107, 0.9998], ["S", 0.6845, 0.5118, 0.1131], ["Mo", 0.0188, 0.3456, 0.0561], ["S", 0.6848, 0.0126, 0.9992], ["S", 0.6854, 0.0134, 0.1125], ["B", 0.3758, 0.7591, 0.6486], ["O", 0.9643, 0.2517, 0.3788], ["O", 0.0117, 0.7521, 0.5595], ["O", 0.9914, 0.1175, 0.3134], ["O", 0.8197, 0.0732, 0.4893], ["B", 0.5689, 0.4239, 0.7541], ["B", 0.481, 0.4382, 0.5725], ["O", 0.3849, 0.56, 0.4563], ["O", 0.0009, 0.6334, 0.8118], ["O", 0.7735, 0.7387, 0.6789], ["B", 0.0002, 0.2772, 0.56], ["O", 0.2151, 0.5452, 0.3544], ["B", 0.1802, 0.4868, 0.3079], ["O", 0.7167, 0.4063, 0.6055], ["O", 0.1556, 0.7335, 0.3623], ["Ga", 0.0701, 0.1708, 0.7151], ["O", 0.814, 0.3609, 0.8505], ["O", 0.3606, 0.874, 0.6537], ["Ga", 0.5098, 0.5558, 0.4162], ["O", 0.4851, 0.3111, 0.4455], ["Ga", 0.702, 0.4354, 0.5343], ["O", 0.6838, 0.6306, 0.4513], ["Ga", 0.0248, 0.4079, 0.6996], ["Ga", 0.6281, 0.2677, 0.834], ["O", 0.5056, 0.072, 0.3202], ["O", 0.8537, 0.5082, 0.4963], ["O", 0.8102, 0.2889, 0.4597], ["O", 0.0998, 0.8442, 0.7405], ["O", 0.6682, 0.4021, 0.7813], ["O", 0.6639, 0.0166, 0.6556], ["O", 0.2392, 0.5734, 0.2681], ["O", 0.6708, 0.1302, 0.808], ["O", 0.2454, 0.2486, 0.5217], ["O", 0.458, 0.2081, 0.8551], ["O", 0.0574, 0.0144, 0.506], ["Ga", 0.8735, 0.234, 0.804], ["O", 0.0091, 0.1631, 0.781], ["Ga", 0.888, 0.9884, 0.5388], ["Ga", 0.8598, 0.5016, 0.7706], ["B", 0.6753, 0.9906, 0.6041], ["O", 0.9633, 0.9119, 0.5971], ["O", 0.417, 0.8523, 0.4159], ["O", 0.6115, 0.7101, 0.376], ["O", 0.2628, 0.8156, 0.8271], ["B", 0.0078, 0.2379, 0.3337], ["O", 0.9687, 0.8223, 0.4243], ["O", 0.1369, 0.7692, 0.4915], ["Ga", 0.8595, 0.3697, 0.6187], ["Ga", 0.7279, 0.949, 0.2415], ["O", 0.6004, 0.1406, 0.2392], ["B", 0.3197, 0.7043, 0.5634], ["O", 0.2055, 0.2442, 0.8401], ["O", 0.553, 0.2148, 0.6548], ["Ga", 0.0559, 0.6961, 0.6881], ["O", 0.1492, 0.3513, 0.6994], ["B", 0.8182, 0.5344, 0.3292], ["O", 0.8739, 0.0464, 0.2029], ["O", 0.2857, 0.0632, 0.4988], ["Ga", 0.0043, 0.8258, 0.4893], ["B", 0.793, 0.1081, 0.6849], ["Ga", 0.6603, 0.8892, 0.3438], ["B", 0.0191, 0.8261, 0.6013], ["B", 0.2443, 0.3567, 0.5457], ["O", 0.8558, 0.2529, 0.6687], ["O", 0.9352, 0.3874, 0.761], ["O", 0.1131, 0.5263, 0.8682], ["O", 0.1557, 0.6313, 0.7279], ["B", 0.539, 0.9681, 0.4259], ["Ga", 0.0411, 0.5305, 0.3763], ["O", 0.6629, 0.0057, 0.399], ["Ga", 0.5145, 0.4216, 0.3021], ["B", 0.451, 0.1596, 0.3262], ["B", 0.1243, 0.7386, 0.5387], ["O", 0.4665, 0.7918, 0.3186], ["O", 0.0107, 0.5081, 0.4392], ["Ga", 0.0528, 0.8158, 0.3673], ["B", 0.5768, 0.3152, 0.6225], ["B", 0.6905, 0.7182, 0.49], ["O", 0.6996, 0.8107, 0.2856], ["O", 0.8919, 0.3123, 0.5596], ["O", 0.4626, 0.4082, 0.3726], ["O", 0.4332, 0.3437, 0.7627], ["O", 0.4369, 0.2333, 0.2898], ["Ga", 0.8355, 0.1509, 0.4267], ["Ga", 0.5042, 0.691, 0.2719], ["O", 0.8936, 0.0573, 0.6828], ["O", 0.8526, 0.9358, 0.368], ["O", 0.0808, 0.3513, 0.3023], ["O", 0.9727, 0.1514, 0.5755], ["Ga", 0.3397, 0.2193, 0.8115], ["O", 0.5095, 0.0404, 0.7402], ["O", 0.3972, 0.7158, 0.6042], ["Ga", 0.8447, 0.8994, 0.6455], ["O", 0.8652, 0.6672, 0.3513], ["O", 0.866, 0.6046, 0.7163], ["B", 0.0815, 0.2226, 0.8249], ["Ga", 0.1136, 0.8473, 0.8102], ["O", 0.0745, 0.818, 0.6432], ["O", 0.4214, 0.1707, 0.3748], ["Ga", 0.7144, 0.156, 0.5167], ["B", 0.4541, 0.293, 0.398], ["B", 0.6357, 0.0836, 0.7593], ["O", 0.002, 0.2629, 0.8529], ["O", 0.6956, 0.4694, 0.306], ["B", 0.1983, 0.1121, 0.5095], ["O", 0.2281, 0.0402, 0.7843], ["O", 0.3651, 0.4534, 0.5678], ["B", 0.1637, 0.9901, 0.7387], ["O", 0.5828, 0.7409, 0.5011], ["O", 0.5518, 0.0543, 0.4645], ["Ga", 0.1832, 0.6242, 0.8086], ["Ga", 0.5028, 0.0398, 0.6725], ["O", 0.1526, 0.0676, 0.7038], ["O", 0.3248, 0.6231, 0.7748], ["O", 0.6932, 0.0424, 0.2931], ["B", 0.4401, 0.6597, 0.492], ["O", 0.8795, 0.6204, 0.9107], ["Ga", 0.4656, 0.1594, 0.4811], ["O", 0.1323, 0.3799, 0.547], ["B", 0.8917, 0.4353, 0.4651], ["O", 0.6221, 0.5308, 0.7208], ["B", 0.5986, 0.0871, 0.284], ["O", 0.5938, 0.5134, 0.5433], ["O", 0.0007, 0.5175, 0.6534], ["O", 0.376, 0.6843, 0.6894], ["B", 0.7533, 0.6283, 0.7045], ["O", 0.6295, 0.0473, 0.5719], ["O", 0.6042, 0.2452, 0.527], ["O", 0.9012, 0.4753, 0.3326], ["O", 0.7535, 0.1002, 0.7364], ["O", 0.07, 0.9629, 0.3333], ["O", 0.4756, 0.3429, 0.6067], ["O", 0.0178, 0.8697, 0.8593], ["O", 0.3515, 0.6865, 0.5177], ["O", 0.4466, 0.51, 0.2677], ["O", 0.5416, 0.8178, 0.2174], ["O", 0.1984, 0.7081, 0.5707], ["O", 0.8204, 0.804, 0.5092], ["B", 0.972, 0.0011, 0.3389], ["O", 0.7359, 0.9114, 0.5949], ["Ga", 0.7907, 0.7492, 0.3947], ["Ga", 0.3307, 0.751, 0.3626], ["B", 0.2934, 0.6482, 0.7291], ["Ga", 0.9433, 0.5317, 0.8745], ["H", 0.2103, 0.5201, 0.2382], ["H", 0.5286, 0.7825, 0.1843], ["H", 0.9526, 0.1074, 0.2233], ["H", 0.5373, 0.1783, 0.2386], ["H", 0.0597, 0.9669, 0.8687], ["H", 0.0831, 0.4221, 0.8665], ["H", 0.3488, 0.8795, 0.8103], ["H", 0.9239, 0.7174, 0.8988]]}, "structure_after_r2scan": {"lattice_angstrom": [[11.0, 0.0, 0.0], [-5.5, 9.526, 0.0], [0.0, 0.0, 27.397]], "sites_fractional": [["Mo", 0.2255, 0.6526, 0.0547], ["S", 0.8919, 0.3203, 0.997], ["S", 0.8912, 0.319, 0.1112], ["Mo", 0.3915, 0.9866, 0.0538], ["S", 0.0602, 0.6528, 0.9981], ["S", 0.0584, 0.653, 0.1115], ["Mo", 0.225, 0.1532, 0.0539], ["S", 0.8919, 0.8211, 0.9979], ["S", 0.8919, 0.8203, 0.1116], ["Mo", 0.3916, 0.4859, 0.0543], ["S", 0.058, 0.153, 0.9971], ["S", 0.0592, 0.1535, 0.1111], ["Mo", 0.5581, 0.8197, 0.0537], ["S", 0.2253, 0.4863, 0.9974], ["S", 0.2249, 0.4855, 0.1116], ["Mo", 0.5582, 0.3196, 0.0543], ["S", 0.2243, 0.986, 0.9969], ["S", 0.2255, 0.987, 0.111], ["Mo", 0.7256, 0.6533, 0.0544], ["S", 0.3919, 0.3199, 0.9971], ["S", 0.3913, 0.3191, 0.1113], ["Mo", 0.8917, 0.9869, 0.0546], ["S", 0.5586, 0.6524, 0.9972], ["S", 0.5583, 0.6531, 0.1111], ["Mo", 0.7246, 0.1532, 0.0539], ["S", 0.3908, 0.819, 0.997], ["S", 0.3918, 0.8205, 0.1109], ["Mo", 0.8917, 0.4862, 0.0544], ["S", 0.5582, 0.1536, 0.9969], ["S", 0.558, 0.1527, 0.111], ["Mo", 0.0584, 0.8198, 0.0544], ["S", 0.7246, 0.4859, 0.9976], ["S", 0.725, 0.4862, 0.1114], ["Mo", 0.0584, 0.3196, 0.0542], ["S", 0.7253, 0.9866, 0.997], ["S", 0.7236, 0.9862, 0.1107], ["B", 0.3672, 0.7666, 0.6501], ["O", 0.9549, 0.2569, 0.3803], ["O", 0.9966, 0.7525, 0.5607], ["O", 0.9849, 0.1202, 0.3161], ["O", 0.8083, 0.077, 0.4909], ["B", 0.5518, 0.4273, 0.7524], ["B", 0.461, 0.4371, 0.5729], ["O", 0.373, 0.5646, 0.4567], ["O", 0.0017, 0.65, 0.8126], ["O", 0.7742, 0.748, 0.6815], ["B", 0.9837, 0.2785, 0.5598], ["O", 0.2076, 0.5464, 0.355], ["B", 0.1692, 0.4882, 0.3084], ["O", 0.6999, 0.4086, 0.6043], ["O", 0.1485, 0.7347, 0.3647], ["Ga", 0.0711, 0.1851, 0.7101], ["O", 0.7963, 0.4107, 0.846], ["O", 0.3553, 0.8839, 0.6524], ["Ga", 0.4986, 0.5617, 0.4165], ["O", 0.4849, 0.3223, 0.4452], ["Ga", 0.6827, 0.4356, 0.5333], ["O", 0.6711, 0.6361, 0.4522], ["Ga", 0.0168, 0.4241, 0.6992], ["Ga", 0.6143, 0.278, 0.8322], ["O", 0.4996, 0.0779, 0.321], ["O", 0.8375, 0.5099, 0.4966], ["O", 0.7966, 0.2913, 0.4605], ["O", 0.0972, 0.8556, 0.7394], ["O", 0.645, 0.3887, 0.7737], ["O", 0.6548, 0.0222, 0.6571], ["O", 0.2263, 0.5749, 0.2688], ["O", 0.6681, 0.1488, 0.8079], ["O", 0.2336, 0.2528, 0.518], ["O", 0.4449, 0.2136, 0.8548], ["O", 0.0443, 0.0162, 0.5068], ["Ga", 0.8686, 0.2262, 0.7929], ["O", 0.0114, 0.173, 0.7771], ["Ga", 0.8766, 0.9922, 0.5399], ["Ga", 0.8434, 0.5, 0.7778], ["B", 0.6641, 0.9947, 0.6054], ["O", 0.9518, 0.9156, 0.598], ["O", 0.41, 0.8515, 0.4158], ["O", 0.6028, 0.7131, 0.3755], ["O", 0.2565, 0.8249, 0.8301], ["B", 0.9982, 0.2407, 0.3353], ["O", 0.9565, 0.8178, 0.4265], ["O", 0.1274, 0.773, 0.494], ["Ga", 0.8412, 0.3716, 0.6193], ["Ga", 0.7327, 0.9629, 0.2433], ["O", 0.602, 0.1525, 0.241], ["B", 0.3044, 0.7022, 0.5655], ["O", 0.1891, 0.2442, 0.8425], ["O", 0.543, 0.223, 0.6561], ["Ga", 0.036, 0.7007, 0.69], ["O", 0.1392, 0.3642, 0.6954], ["B", 0.8102, 0.5352, 0.3317], ["O", 0.8787, 0.0616, 0.2049], ["O", 0.2696, 0.0686, 0.4895], ["Ga", 0.9917, 0.8268, 0.4914], ["B", 0.7861, 0.1155, 0.6848], ["Ga", 0.654, 0.8948, 0.345], ["B", 0.0068, 0.829, 0.6024], ["B", 0.2264, 0.3563, 0.5433], ["O", 0.845, 0.2587, 0.6694], ["O", 0.9277, 0.3961, 0.7611], ["O", 0.0955, 0.5287, 0.871], ["O", 0.1421, 0.6342, 0.7245], ["B", 0.5296, 0.9691, 0.4264], ["Ga", 0.0351, 0.5319, 0.3788], ["O", 0.6549, 0.0096, 0.4001], ["Ga", 0.507, 0.4262, 0.3029], ["B", 0.4447, 0.1656, 0.3267], ["B", 0.1105, 0.7377, 0.5407], ["O", 0.4611, 0.7963, 0.318], ["O", 0.0007, 0.5104, 0.4417], ["Ga", 0.0441, 0.8155, 0.3698], ["B", 0.5621, 0.3201, 0.6228], ["B", 0.6777, 0.7239, 0.4905], ["O", 0.7007, 0.8219, 0.287], ["O", 0.8753, 0.3131, 0.5604], ["O", 0.4518, 0.4139, 0.3727], ["O", 0.4161, 0.3585, 0.7639], ["O", 0.4277, 0.2375, 0.2904], ["Ga", 0.8261, 0.1554, 0.4282], ["Ga", 0.5079, 0.7012, 0.2716], ["O", 0.8863, 0.0651, 0.6829], ["O", 0.8452, 0.9392, 0.3709], ["O", 0.069, 0.3526, 0.3033], ["O", 0.9592, 0.1545, 0.5769], ["Ga", 0.3279, 0.2295, 0.8119], ["O", 0.5021, 0.051, 0.7406], ["O", 0.3819, 0.7148, 0.6064], ["Ga", 0.8341, 0.9041, 0.6466], ["O", 0.8566, 0.6703, 0.3517], ["O", 0.8547, 0.6118, 0.7235], ["B", 0.0709, 0.2286, 0.8237], ["Ga", 0.1122, 0.8608, 0.8091], ["O", 0.0666, 0.823, 0.6435], ["O", 0.4171, 0.1784, 0.3756], ["Ga", 0.699, 0.1573, 0.5174], ["B", 0.4491, 0.3018, 0.3981], ["B", 0.6268, 0.0954, 0.7603], ["O", 0.9824, 0.2653, 0.8478], ["O", 0.6854, 0.4657, 0.3097], ["B", 0.1848, 0.1164, 0.5052], ["O", 0.2246, 0.0528, 0.7823], ["O", 0.3428, 0.4489, 0.5684], ["B", 0.16, 0.0017, 0.737], ["O", 0.5701, 0.747, 0.5015], ["O", 0.5393, 0.055, 0.4647], ["Ga", 0.1719, 0.6314, 0.8128], ["Ga", 0.4948, 0.0481, 0.6728], ["O", 0.1495, 0.0777, 0.7012], ["O", 0.3055, 0.6274, 0.7762], ["O", 0.6896, 0.0502, 0.2951], ["B", 0.4271, 0.6636, 0.4927], ["O", 0.9018, 0.6636, 0.9156], ["Ga", 0.454, 0.1625, 0.4785], ["O", 0.1132, 0.378, 0.5434], ["B", 0.8789, 0.4377, 0.4663], ["O", 0.6095, 0.5412, 0.7216], ["B", 0.5954, 0.0953, 0.2855], ["O", 0.572, 0.5109, 0.5427], ["O", 0.9759, 0.5233, 0.6536], ["O", 0.3715, 0.6997, 0.6925], ["B", 0.7447, 0.6354, 0.7082], ["O", 0.6179, 0.0515, 0.5735], ["O", 0.5859, 0.2444, 0.527], ["O", 0.8944, 0.4777, 0.3357], ["O", 0.7452, 0.1055, 0.7378], ["O", 0.0633, 0.9658, 0.3373], ["O", 0.4581, 0.3448, 0.6079], ["O", 0.0152, 0.8901, 0.8562], ["O", 0.3368, 0.685, 0.5197], ["O", 0.4459, 0.5194, 0.2676], ["O", 0.549, 0.8302, 0.2178], ["O", 0.1813, 0.7034, 0.5729], ["O", 0.8069, 0.8071, 0.5107], ["B", 0.9653, 0.0042, 0.342], ["O", 0.7232, 0.9141, 0.5963], ["Ga", 0.7813, 0.7507, 0.3956], ["Ga", 0.324, 0.7523, 0.362], ["B", 0.2798, 0.6558, 0.7299], ["Ga", 0.9398, 0.5594, 0.8772], ["H", 0.1935, 0.5235, 0.2386], ["H", 0.5317, 0.8035, 0.1838], ["H", 0.9599, 0.1173, 0.2252], ["H", 0.5372, 0.188, 0.2393], ["H", 0.0587, 0.9878, 0.8653], ["H", 0.059, 0.4242, 0.8671], ["H", 0.3498, 0.8888, 0.8182], ["H", 0.9419, 0.7568, 0.9002]]}, "definitions": "The barrier for holes is the channel's valence edge less the insulator's, and that for electrons is the insulator's conduction edge less the channel's. By our own rule, the glass's valence edge passes over one filled level for every 20 anions, which in oxides usually puts it 0.2 to 0.7 eV under the highest, and with nitrogen can put it further. Its conduction edge passes over up to as many empty levels that are spread over fewer than ten atoms.", "run_times": ["r²SCAN and HSE06 on the channel in our DFT code, 2 runs (3 to 12 atoms): 8 to 30 s each on 16 vCPUs (AMD EPYC, Intel Xeon).", "melt, quench and vibrations of the glass with PET-MAD, 6 runs (125 atoms): 2,624 to 2,868 s each on 4 vCPUs (AMD EPYC).", "r²SCAN relaxation of the glass in our DFT code, 6 runs (125 atoms): 252 to 735 s each on 16 vCPUs (AMD EPYC).", "levels of the glass in our DFT code, once with HSE06 and twice with dielectric-dependent PBE0, 6 runs (125 atoms): 274 to 539 s each on 16 vCPUs (AMD EPYC, Intel Xeon).", "melt and quench of the film with PET-MAD, 16 runs (152 atoms): 1,190 to 2,886 s each on 4 vCPUs (AMD EPYC, Intel Xeon).", "relaxation of the sheet on the film with PET-MAD and D3, 16 runs (188 atoms): 301 to 707 s each on 4 vCPUs (AMD EPYC, Intel Xeon).", "r²SCAN+rVV10 relaxation of the stack in our DFT code, 16 runs (188 atoms): 65 to 284 s each on 16 vCPUs (AMD EPYC, Intel Xeon)."]}